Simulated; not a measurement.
{"formula": "Cs2PbCdBr6", "space_group": "Fm-3m", "property": "spin–orbit splittings at the band edges", "method": {"name": "r²SCAN with spin–orbit coupling", "program": "dft", "known_error": "In our tests on 11 semiconductors with no atom heavier than tellurium, r²SCAN's split-off energies were typically 5% under the measured ones (in Carrier and Wei, arXiv:cond-mat/0403409), while its gaps are usually too narrow, and its spin splittings have had only one test against measurement (Sakano et al., arXiv:1205.3005)."}, "notes": ["The bands, and so the gap, were made self-consistent with spin–orbit coupling, with no atom moved.", "The crystal has an inversion, which with time reversal keeps every level twofold, so no band's spins are split.", "The remaining notes are on the crystal's structure and ground state.", "Without spin–orbit coupling, the gap in r²SCAN+rVV10 of a halide of Tl or Pb is typically about 10% too narrow.", "With spin–orbit coupling a gap in r²SCAN+rVV10 is usually too narrow, so it needn't be nearer the real one than the gap without."], "structure": {"cell": {"a": 11.364}, "sites": [["Cs", "8c", 0.25, 0.25, 0.25], ["Pb", "4a", 0, 0, 0], ["Cd", "4b", 0.5, 0.5, 0.5], ["Br", "24e", 0.2589, 0, 0]], "relaxed_in": "r²SCAN+rVV10", "starting_structure": "a calculated one from the Alexandria database"}, "values": {"r²SCAN_gap_without_the_coupling_eV": 2.25, "r²SCAN_gap_with_the_coupling_eV": 2.05, "valence_top_at": "X", "conduction_bottom_at": "L", "valence_spin_splitting_meV": 0, "valence_spin_splitting_coefficient_α_eV_Å": 0, "conduction_spin_splitting_meV": 0, "conduction_spin_splitting_coefficient_α_eV_Å": 0}, "ground_state": {"method": "r²SCAN+rVV10", "program": "dft", "energy_above_hull_meV_per_atom": 22, "magnetic_order": "none"}, "notes_on_the_results": {"notes": ["Without the coupling, neither edge is a threefold level that lies clear of the other bands, so no split-off energy is given."]}, "run_times": {"this_property": ["r²SCAN single point, 2 runs (10 atoms): 8 s (3×3×3 k-mesh) and 13 s (5×5×5 k-mesh) on 4 vCPUs (Intel Xeon).", "r²SCAN single point with band energies, 3 runs (10 atoms, 3×3×3 k-mesh): from 21 s (bands at 22 k-points) to 32 s (bands at 41 k-points) on 4 vCPUs (Intel Xeon), summing to 76 s.", "r²SCAN+SOC single point with band energies (10 atoms, 3×3×3 k-mesh, with a search for the band edges over many further k-points): 12 s on 16 vCPUs (Intel Xeon).", "Together these used 9.7 vCPU-minutes."]}}